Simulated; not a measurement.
{"material": "I4₁md TaP(001) on R-3c LaCuO₃(01-12)", "family": "joints between two conductors", "design": {"substrate": "LaCuO3", "film": "TaP", "fit": 1}, "method": "One abrupt interface between two stoichiometric slabs in vacuum, at 0 K, with the film strained to the substrate. Indices are on the axes of each space group's standard setting. Each crystal was relaxed beforehand in r²SCAN+rVV10 in VASP. The learned potential PET-MAD ranked its faces and endings, and with D3 chose the arrangement, and but for magnetic metals and some other magnets set the film's thinning and inner displacements and each slab's far face, which DFT holds as they are. On earlier builds of our DFT code (PAW, 480 eV, dipole correction), r²SCAN+rVV10 first relaxed up to 6 Å on each side of the interface, and the same atoms of each slab alone, for up to three pairs of endings. The reported pair is the one that then had the highest work of separation less the cost of its two cuts, which is the potential's less what the bare slabs gain in DFT. The (001) of TaP is cut with its metal outermost. Wherever its bare slab's outer plane isn't yet wholly of P, the method starts that slab again with its outer bilayer slid and turned over, so that each Ta lies over an atom of P in the next bilayer, and each P over one of Ta. The film is then joined to the substrate again. PET-MAD, with D3, tries 48 placings of the two relaxed slabs as rigid bodies, and r²SCAN+rVV10 relaxes the best. That cell ends 3.04 J/m² above the first, so the first is reported. In the reported joined cell, TaP's outer plane is still wholly of Ta. The other bare slab is the search's own, and may not be its lowest.", "check_against_measurements": {"summary": "The works were compared with published values for 30 pairs. The 6 pairs of solid elements, whose values rest on estimated surface energies, were 0.27 J/m² off (root mean square), but the 24 of a metal on a carbide, nitride or boride, mostly measured as liquid drops and then raised by 28% (the median by which the solid metals' calculated surface energies exceed their liquids' measured surface tensions), were 1.3 J/m² too high on average, and their differences hardly beat predicting none (1.15 against 1.26 J/m²). The work functions of 41 faces, nearly all of elements, were 0.31 eV off, and 0.11 eV too low on average. Works between other compounds, and the distance, are unchecked. About a fifth of the library was added after this comparison: most of its magnets, ordered alloys and semimetals, every crystal of over 24 atoms, and those with Pr, Nd or a noble gas.", "properties": {"work of separation": {"bar": "missed, with an error in a change of 1.18 J/m², against a bar of 0.45 and 1.44 for predicting no change", "least_change_taken_as_resolved": "1.45 J/m²"}, "contact potential": {"bar": "missed, with an error in a change of 0.41 eV, against a bar of 0.30 and 0.82 for predicting no change", "least_change_taken_as_resolved": "0.45 eV"}}}, "warnings": ["Nothing tests how far the two crystals would react in time, or whether this interface could be grown. Other faces, endings or oxygen contents can give very different values."], "caution": "Some of these results are doubtful; see the notes after them.", "substrate": {"formula": "LaCuO3", "space_group": "R-3c", "lattice_lengths_A": [5.47, 5.47, 13.144], "face": "(01-12)", "cells_in_the_ending": 1, "outer_planes_before_relaxing": "Cu₂O₂, O₂ at 0.4 Å, La₂O₂ at 2.1 Å", "on_the_relaxed_bare_face": "each element's outermost atom lies at a depth of 0.0 Å for Cu, 0.2 Å for O and 1.8 Å for La", "bare_work_function_eV": 6.34}, "film": {"formula": "TaP", "space_group": "I4_1md", "lattice_lengths_A": [3.318, 3.318, 11.35], "face": "(001)", "cells_in_the_ending": 1, "outer_planes_before_relaxing": "Ta, P at 0.9 Å, Ta at 2.8 Å", "on_the_relaxed_bare_face": "each element's outermost atom lies at a depth of 0.0 Å for P and 0.8 Å for Ta", "note": "The lattice lengths are the unstrained crystal's, and the bare levels the strained film's.", "bare_work_function_eV": 4.46}, "fit": "5 cells of TaP(001) on 2 of LaCuO₃(01-12), with [120] along [2-201], in 59.1 Å² and 110 atoms; the film is strained by +4.3% and +3.0% in the plane and −2.6% along its normal", "values": {"work_of_separation_J_per_m2": 5.69, "shortest_distance_across_A": 1.95, "contact_potential_eV": -1.88}, "standard_errors": {}, "definitions": {"work_of_separation_J_per_m2": "The energy to part the interface into two relaxed slabs, with the film still strained.", "shortest_distance_across_A": "The shortest distance between an atom of the substrate and one of the film.", "contact_potential_eV": "The film's work function less the substrate's, on the bare faces that join."}, "search": ["the learned potential PET-MAD, with D3's dispersion, relaxed 32 placings of 2 pairs of endings, and has a work of separation of 7.11 J/m² for this one, against its own bare slabs", "LaCuO₃ ends, before relaxing and in one cell of its face, in Cu₂O₂, O₂ at 0.4 Å, La₂O₂ at 2.1 Å", "TaP ends, before relaxing and in one cell of its face, in Ta, P at 0.9 Å, Ta at 2.8 Å"], "other_endings": [], "bonding": "shortest distance across 1.95 Å (Ta–O, the film's atom first); contacts within 1.17 times their covalent radii and 0.7 Å of both atoms' shortest: Ta–O 23.7 per nm² at 1.95–2.22 Å, Ta–Cu 5.1 per nm² at 2.61–2.71 Å", "structure": {"cell_A": [[5.401, 5.47, 0.0], [-5.401, 5.47, 0.0], [0.0, 0.0, 38.4]], "symbols": "La La O O O O Cu Cu O O La La O O O O Cu Cu O O La La O O O O Cu Cu O O La La O O O O Cu Cu O O La La O O O O Cu Cu O O La La O O O O Cu Cu O O P Ta P Ta P Ta P Ta P Ta P Ta P Ta P Ta P Ta P Ta P Ta P Ta P Ta P Ta P Ta P Ta P Ta P Ta P Ta P Ta P Ta P Ta P Ta P Ta P Ta", "substrate_atoms": 60, "positions_from_the_learned_potential_A": [[-0.2, 8.09, 7.65], [-2.91, 5.59, 7.65], [-0.03, 5.76, 7.22], [-2.75, 7.92, 7.23], [1.13, 3.99, 9.13], [3.83, 4.22, 9.12], [-0.12, 5.45, 9.32], [2.58, 2.76, 9.32], [-1.36, 6.94, 9.47], [-4.06, 6.74, 9.48], [-2.82, 5.46, 11.37], [-0.12, 8.21, 11.37], [2.62, 2.99, 11.27], [-0.09, 10.68, 11.27], [-1.56, 6.71, 13.17], [1.15, 1.5, 13.09], [2.64, 2.76, 13.23], [-0.07, 5.45, 13.24], [1.43, 4.25, 13.42], [-1.25, 9.41, 13.52], [0.01, 8.06, 15.09], [-2.75, 5.62, 15.01], [-0.01, 5.67, 15.31], [2.47, 2.53, 15.32], [0.61, 3.16, 17.84], [4.05, 4.15, 17.19], [0.19, 10.68, 17.19], [2.42, 2.98, 17.21], [-1.44, 7.18, 17.85], [-3.88, 6.25, 18.03], [-0.2, 2.62, 7.65], [2.49, 5.59, 7.65], [-0.03, 0.29, 7.22], [2.65, 7.92, 7.23], [1.13, 9.46, 9.13], [-1.57, 4.22, 9.12], [5.28, 5.45, 9.32], [2.58, 8.23, 9.32], [-1.36, 1.47, 9.47], [1.34, 6.74, 9.48], [2.58, 5.46, 11.37], [-0.12, 2.74, 11.37], [-2.78, 2.99, 11.27], [-0.09, 5.21, 11.27], [3.84, 6.67, 13.16], [1.11, 6.99, 13.05], [2.62, 8.18, 13.25], [5.34, 5.45, 13.27], [-3.97, 4.24, 13.47], [-1.29, 3.93, 13.46], [0.04, 2.72, 15.01], [2.75, 5.38, 15.14], [0.08, 0.35, 15.36], [2.41, 7.67, 15.29], [0.87, 8.35, 17.87], [-1.93, 4.76, 17.37], [-0.15, 5.5, 17.23], [-2.47, 3.16, 16.7], [-1.58, 1.76, 18.03], [1.64, 5.81, 17.83], [-0.97, 3.39, 31.18], [-2.05, 5.58, 30.35], [-0.43, 5.04, 28.41], [-2.59, 3.94, 27.49], [-2.06, 5.59, 25.64], [-0.98, 3.4, 24.75], [-2.61, 3.94, 22.88], [-0.45, 5.04, 22.04], [-1.11, 3.55, 20.19], [0.08, 1.54, 19.11], [2.27, 2.3, 31.18], [1.19, 4.49, 30.35], [2.81, 3.95, 28.41], [0.65, 2.85, 27.49], [1.18, 4.49, 25.64], [2.26, 2.31, 24.75], [0.63, 2.84, 22.88], [2.82, 3.96, 22.04], [2.31, 2.39, 20.22], [-2.12, 5.69, 19.09], [3.35, 5.58, 31.18], [2.27, 7.77, 30.35], [-1.51, 1.76, 28.41], [1.73, 6.13, 27.49], [2.26, 7.78, 25.64], [3.34, 5.59, 24.75], [1.74, 6.15, 22.88], [-1.52, 1.76, 21.94], [3.43, 5.45, 20.15], [-0.9, 8.8, 18.94], [-4.21, 4.49, 31.18], [0.11, 1.21, 30.35], [-3.67, 6.13, 28.41], [4.97, 5.04, 27.49], [0.1, 1.21, 25.64], [-4.22, 4.5, 24.75], [4.98, 5.05, 22.87], [-3.7, 6.14, 21.97], [-4.23, 4.49, 20.13], [2.14, 7.45, 19.04], [0.11, 6.67, 31.18], [-0.97, 8.86, 30.35], [0.65, 8.32, 28.41], [-1.51, 7.23, 27.49], [-0.98, 8.87, 25.64], [0.1, 6.68, 24.75], [-1.52, 7.24, 22.89], [0.66, 8.33, 21.98], [0.03, 6.63, 20.23], [1.16, 4.49, 19.32]], "relaxed_positions_A": [[-0.2, 8.09, 7.65], [-2.91, 5.59, 7.65], [-0.03, 5.76, 7.22], [-2.75, 7.92, 7.23], [1.13, 3.99, 9.13], [3.83, 4.22, 9.12], [-0.12, 5.45, 9.32], [2.58, 2.76, 9.32], [-1.36, 6.94, 9.47], [-4.06, 6.74, 9.48], [-2.82, 5.46, 11.37], [-0.12, 8.21, 11.37], [2.62, 2.99, 11.27], [-0.09, 10.68, 11.27], [-1.56, 6.7, 13.16], [1.15, 1.51, 13.08], [2.64, 2.76, 13.26], [-0.06, 5.46, 13.27], [1.45, 4.27, 13.43], [-1.23, 9.4, 13.55], [0.04, 8.08, 15.12], [-2.74, 5.64, 15.02], [0.01, 5.68, 15.34], [2.45, 2.54, 15.36], [0.63, 3.14, 17.81], [4.1, 4.09, 17.08], [0.19, 10.66, 17.22], [2.43, 3.04, 17.23], [-1.46, 7.18, 17.85], [-3.88, 6.23, 18.04], [-0.2, 2.62, 7.65], [2.49, 5.59, 7.65], [-0.03, 0.29, 7.22], [2.65, 7.92, 7.23], [1.13, 9.46, 9.13], [-1.57, 4.22, 9.12], [5.28, 5.45, 9.32], [2.58, 8.23, 9.32], [-1.36, 1.47, 9.47], [1.34, 6.74, 9.48], [2.58, 5.46, 11.37], [-0.12, 2.74, 11.37], [-2.78, 2.99, 11.27], [-0.09, 5.21, 11.27], [3.85, 6.66, 13.16], [1.11, 6.98, 13.03], [2.63, 8.18, 13.27], [5.35, 5.45, 13.29], [-3.96, 4.24, 13.48], [-1.28, 3.94, 13.47], [0.04, 2.73, 15.03], [2.78, 5.38, 15.17], [0.12, 0.36, 15.39], [2.43, 7.67, 15.3], [0.89, 8.32, 17.87], [-1.91, 4.79, 17.33], [-0.14, 5.5, 17.23], [-2.49, 3.18, 16.73], [-1.58, 1.76, 18.03], [1.64, 5.78, 17.8], [-0.97, 3.38, 31.21], [-2.05, 5.57, 30.38], [-0.43, 5.03, 28.44], [-2.59, 3.94, 27.52], [-2.06, 5.58, 25.67], [-0.98, 3.39, 24.78], [-2.61, 3.93, 22.92], [-0.46, 5.03, 22.06], [-1.09, 3.54, 20.18], [0.07, 1.48, 19.14], [2.27, 2.29, 31.21], [1.19, 4.48, 30.38], [2.81, 3.94, 28.44], [0.65, 2.84, 27.52], [1.18, 4.48, 25.67], [2.26, 2.3, 24.78], [0.63, 2.83, 22.91], [2.82, 3.95, 22.05], [2.3, 2.37, 20.24], [-2.12, 5.68, 19.08], [3.35, 5.57, 31.21], [2.27, 7.76, 30.38], [-1.51, 1.75, 28.44], [1.73, 6.12, 27.52], [2.26, 7.77, 25.67], [3.34, 5.58, 24.78], [1.73, 6.13, 22.91], [-1.52, 1.74, 21.96], [3.43, 5.42, 20.14], [-0.88, 8.77, 18.94], [-4.22, 4.48, 31.21], [0.11, 1.2, 30.38], [-3.67, 6.12, 28.44], [4.97, 5.03, 27.52], [0.1, 1.2, 25.67], [-4.22, 4.49, 24.78], [4.97, 5.04, 22.91], [-3.69, 6.12, 21.99], [-4.22, 4.47, 20.15], [2.18, 7.5, 19.09], [0.11, 6.66, 31.21], [-0.97, 8.85, 30.38], [0.65, 8.31, 28.44], [-1.51, 7.22, 27.52], [-0.98, 8.86, 25.67], [0.1, 6.67, 24.78], [-1.52, 7.22, 22.92], [0.66, 8.31, 22.0], [0.06, 6.61, 20.24], [1.18, 4.47, 19.25]], "largest_force_eV_per_A": 0.041}, "notes_on_the_results": {"warnings": ["TaP has few states at its Fermi level, which its faces, strain or doping can therefore move, and it's calculated without spin–orbit coupling.", "The joined cell has rearranged, moving an atom of O in LaCuO₃ by 1.5 Å, and another search could end elsewhere.", "The crystals have begun to react or mix, and the values include that. These atoms have lost at least half of their shortest bonds to their own crystal, and are bonded to the other: 5 O of LaCuO₃ (from Cu to Ta).", "Alone, the slab of TaP has rearranged, moving an atom of Ta by 2.0 Å. Its bare levels are that slab's, and the work is measured against it.", "The new slab is one more start, and not a search of the face's reconstructions, and the second joined cell is one more placing. A lower joined cell would have a higher work, and could have another line-up and dipole. The comparison with measurements had each search's own bare slabs and joined cell, so it doesn't test a work that is found this way."]}, "run_times": ["structure search with the learned potential PET-MAD and D3 (110 atoms): 212 s on 16 vCPUs (Intel Xeon).", "r²SCAN+rVV10 relaxation of a slab in our DFT code, 3 runs (50 to 110 atoms): 45 to 211 s each on 16 vCPUs (AMD EPYC).", "r²SCAN+rVV10 single point of a slab in our DFT code (110 atoms): 509 s on 60 vCPUs (Intel Xeon).", "r²SCAN+rVV10 single point of a slab in our DFT code, 2 runs (50 to 60 atoms): 159 to 281 s each on 16 vCPUs (AMD EPYC, Intel Xeon).", "r²SCAN+rVV10 single point of a slab in our DFT code, 2 runs (110 atoms): 257 to 272 s each on 32 vCPUs (AMD EPYC).", "r²SCAN+rVV10 single point of a slab in our DFT code, 3 runs (50 to 60 atoms): 104 to 385 s each on 16 vCPUs (AMD EPYC, Intel Xeon).", "r²SCAN+rVV10 relaxation of a slab in our DFT code (50 atoms): 60 s on 8 vCPUs (AMD EPYC).", "search of a film's placings with the learned potential PET-MAD and D3 (110 atoms): 41 s on 16 vCPUs (Intel Xeon).", "r²SCAN+rVV10 relaxation of a slab in our DFT code (110 atoms): 272 s on 16 vCPUs (AMD EPYC)."]}